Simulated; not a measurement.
{"formula": "Mn3B4", "space_group": "Immm", "property": "relaxed structure and ground state", "method": {"name": "optB86b-vdW", "program": "VASP 6.6.1", "in_general": "The crystal is relaxed with density functional theory in VASP, a plane-wave PAW code, using optB86b-vdW, a nonlocal van der Waals functional, with spin. DFT starts from a learned potential's guess (PET-MAD or PET-OMat) where that lies near the starting structure, and from the starting structure too where the guess goes far. A few collinear magnetic orders are tried wherever a moment survives, and the relaxation keeps the starting symmetry unless such an order lowers it. All this is at 0 K, for perfectly ordered crystals, without zero-point energy, spin–orbit coupling or a Hubbard U. VASP gives the energies, forces and stresses, and our own optimiser moves the atoms and the cell, with the stress corrected for the finite cutoff.", "caveats": ["This functional's exchange is a GGA's, which makes a magnetic insulator's gap far too narrow, or closes it. In our test rev-vdW-DF2 gave NiCl₂ 1.0 eV, where HSE06 gave 4.2."]}, "notes": ["This functional's exchange is a GGA's, which makes a magnetic insulator's gap far too narrow, or closes it. In our test rev-vdW-DF2 gave NiCl₂ 1.0 eV, where HSE06 gave 4.2."], "values": {"volume_Å3_per_atom": 7.89, "density_g_per_cm3": 6.26, "formation_energy_eV_per_atom": -0.42, "band_gap_eV": 0.0, "magnetic_order": "ferrimagnetic", "net_spin_moment_μB_per_formula_unit": 2.08, "largest_atomic_spin_moment_μB": 1.64}, "structure": {"cell": {"a": 2.946, "b": 2.97, "c": 12.619}, "sites": [["Mn", "2a", 0, 0, 0], ["Mn", "4j", 0.5, 0, 0.1852], ["B", "4i", 0, 0, 0.4327], ["B", "4j", 0.5, 0, 0.3557]], "relaxed_in": "optB86b-vdW", "starting_structure": "a measured one from the Crystallography Open Database", "before_relaxation": {"space_group": "Immm", "cell": {"a": 2.96, "b": 3.032, "c": 12.86}, "sites": [["Mn", "2a", 0, 0, 0], ["Mn", "4j", 0.5, 0, 0.186], ["B", "4i", 0, 0, 0.443], ["B", "4j", 0.5, 0, 0.371]]}}, "measured": ["Measured at an unlisted temperature: a = 2.960 Å, b = 3.032 Å and c = 12.860 Å (Acta Chemica Scandinavica, 1950; COD 1511484). The relaxed volume is 4.3% smaller. Only the cell is compared, since that entry's coordinates are uncertain."], "notes_on_the_results": {"notes": ["Relaxed Mn₃B₄: space group Immm, 7 atoms in the primitive cell, 7.89 Å³ per atom, 6.26 g/cm³", "Neighbours: Mn1 has 12 B (8 at 2.26 and 4 at 2.35 Å) and 8 Mn (4 at 2.76, 2 at 2.95 and 2 at 2.97 Å). Mn2 has 7 B (2 at 2.10 and 5 at 2.15 Å) and 10 Mn at 2.66 to 2.97 Å. B1 has 3 B (1 at 1.70 and 2 at 1.76 Å) and 6 Mn (2 at 2.10 and 4 at 2.26 Å). B2 has 2 B at 1.76 Å (113° apart) and 7 Mn (5 at 2.15 and 2 at 2.35 Å).", "DFT ends in this structure both from the starting structure and from a learned potential's guess.", "Formation energy: −0.420 eV per atom, from antiferromagnetic γ-Mn (space group I4/mmm, not its usual form) and α-rhombohedral B (space group R-3m).", "Magnetism: ferrimagnetic, with a net moment of 2.08 μB per formula unit (μ₀M = 0.438 T). Spins are parallel out to 2.66 Å, and opposed in all of the Mn1–Mn2 pairs at 2.76 Å and in none of the Mn1–Mn1 pairs at 2.95 Å. The moments within atomic spheres, whose radii are about 0.4 of each atom's shortest bond and so grow with it, are Mn1 −1.34, Mn2 1.64, B2 −0.03 μB.", "This is the lowest state found from 18 collinear starts. On the structure relaxed from parallel spins, rougher runs with fewer k-points give the states these energies in meV per Mn, by the share of pairs that are opposed: this order (none of Mn2–Mn2 at 2.64 Å and all of Mn1–Mn2 at 2.79 Å), −11.9; none of Mn2–Mn2 at 2.64 Å and half of Mn1–Mn2 at 2.79 Å, −4.4; parallel, 0; all of Mn2–Mn2 at 2.64 Å and all of Mn1–Mn2 at 2.79 Å, +71. With each relaxed and with the full k-points, this state lies 15.9 meV per Mn below parallel spins. The list leaves out further states, from +77 up.", "Band gap (optB86b-vdW): none, so it is a metal. The density of states at the Fermi level, averaged over about 0.1 eV, is 0.38 per eV per atom. Its spin polarisation is 16%, in favour of the minority spin."]}, "run_times": {"this_calculation": ["VASP, optB86b-vdW single point, 27 runs: from 27 s (7 atoms, 72 k-points, spin-polarised, light settings) to 5.6 min (14 atoms, 240 k-points, spin-polarised, light settings) on 16 vCPUs, summing to 47 min.", "The learned potential PET-OMat, finite-difference Hessian to precondition DFT's relaxation, 9 runs: from 8 s (7 atoms) to 12 s (14 atoms) on 4 vCPUs (AMD EPYC), summing to 95 s.", "VASP, optB86b-vdW relaxation, 9 runs: from 2.7 min (7 atoms, 384 k-points, spin-polarised, 4 steps) to 13 min (14 atoms, 200 k-points, spin-polarised, 5 steps) on 16 vCPUs, summing to 55 min.", "VASP, optB86b-vdW single point with band energies (7 atoms, 800 k-points, bands at 327 k-points, spin-polarised): 2.5 min on 16 vCPUs (Intel Xeon).", "Together these used 28 vCPU-hours."]}}